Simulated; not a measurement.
{"formula": "ZrMoB2", "space_group": "Amm2", "property": "orbital make-up of the electronic states", "method": {"name": "r²SCAN, with Löwdin's projections of the states", "program": "our DFT code", "known_error": "In our tests on 61 crystals, our DFT code and VASP agreed within 0.05 eV on a centre and 1 point on a share nine times in ten, but another choice of orbitals often changes a share by 10 to 60% of itself, and typically moves a centre by 0.1 eV, or by 0.3 for an early metal's d and 0.7 for a metal's p."}, "notes": ["Our DFT code projects the states on free atoms' orbitals, made orthogonal by Löwdin's method, and our own script averages over energy, so counts and shares are approximate.", "A shell's centre is the mean energy of the middle 80% of its filled states, over all its element's atoms, and its marks are the means around their 10% and 90% points. Its count includes its share of the bonds, so a formally empty shell has one too.", "Energies are from the Fermi level, and states are counted down to −17 eV. A shell may have gaps between its marks, so its centre is a mean and needn't be a level. Weight in a distant band can pull a mark far out, and the centre too.", "Densities of states are of both spins, and are converged to about 5%, except beside narrow peaks and in dips. Those at the Fermi level are averaged over about 0.1 eV, so beside a steep edge they take in its tail.", "The rest of the states lies in shells that aren't named, such as most elements' outer s, or in no orbital, as between the atoms. Most metals' empty p shells aren't projected on, so their neighbours' counts and shares take in part of that weight."], "values": {"filled_shells": {"Zr 4d": {"electrons_per_atom": 3.0, "centre_eV": -3.04, "lower_mark_eV": -7.3, "upper_mark_eV": -1.1}, "Mo 4d": {"electrons_per_atom": 5.2, "centre_eV": -2.93, "lower_mark_eV": -6.5, "upper_mark_eV": -1.0}, "B 2p": {"electrons_per_atom": 2.5, "centre_eV": -4.4, "lower_mark_eV": -8.5, "upper_mark_eV": -2.0}}, "states_at_the_fermi_level_per_eV_per_atom": 0.15, "mean_states_per_eV_per_atom_in_ranges_from_the_fermi_level": {"−1.5 to 0 eV": 0.31, "−0.3 to 0 eV": 0.12, "0 to 0.3 eV": 0.22, "0 to 1.5 eV": 0.39}, "shares_at_the_fermi_level_percent": {"Mo 4d": 51, "Zr 4d": 34, "B 2p": 12, "the rest": 3}, "states_at_the_fermi_level_per_eV_per_atom_of_its_element": {"Zr 4d": 0.2, "Mo 4d": 0.3, "B 2p": 0.035}}, "structure": {"cell": {"a": 3.176, "b": 3.282, "c": 8.997}, "sites": [["Zr", "2a", 0, 0, 0], ["Mo", "2b", 0.5, 0, 0.2876], ["B", "2a", 0, 0, 0.7103], ["B", "2b", 0.5, 0, 0.6062]], "relaxed_in": "r²SCAN", "starting_structure": "a calculated one from the Alexandria database"}, "ground_state": {"method": "r²SCAN", "program": "our DFT code", "energy_above_hull_meV_per_atom": 80, "magnetic_order": "none"}, "notes_on_the_results": {"notes": ["Within 1.5 eV of the Fermi level the density of states, per eV and atom and averaged over about 0.1 eV, is highest (0.76) at the lower end of that range. Within 1.5 eV of the Fermi level it is lowest (0.12) at −0.10 eV."]}, "run_times": {"this_property": ["Our DFT code, r²SCAN single point with density of states (4 atoms, 1,584 k-points, 21×21×21 k-mesh for the density of states): 13 s on 16 vCPUs (AMD EPYC)."]}}